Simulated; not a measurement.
{"material": "amorphous Si₉₁Ti₉ oxide", "nominal_atomic_percent": {"O": 66.67, "Si": 30.33, "Ti": 3.0}, "how_its_cells_were_made": "The learned potential PET-MAD-S 1.6 cooled 6 melts of about 99 atoms (starting temperature 4100 to 4400 K) at 91 to 98 K/ps, with its pressure corrected to DFT's, to 45% of their starting temperature, and then to 300 K in a few ps. VASP, in r²SCAN+rVV10 without spin, then relaxed each glass's atoms and volume at 0 K. Springs kept the hot anions from pairing. So fast a quench leaves more disorder than a real glass has, and the composition may really crystallise or unmix.", "cell": "Number 1 of 6. One cell's values scatter about the glass's.", "atoms_in_the_cell": {"O": 66, "Si": 30, "Ti": 3}, "structure": {"method": "A learned potential's quench, last relaxed in r²SCAN+rVV10 by our DFT code.", "cubic_cell_side_angstrom": 11.324, "positions_angstrom": {"O": [[3.9, 3.59, 2.46], [10.42, 6.76, 0.52], [0.9, 4.97, 8.55], [8.24, 10.86, 5.75], [6.12, 3.52, 3.94], [10.85, 4.18, 11.32], [2.4, 9.57, 3.67], [9.55, 1.98, 10.7], [9.05, 8.37, 5.44], [8.58, 0.02, 1.0], [6.67, 8.71, 6.32], [4.94, 10.01, 7.8], [5.94, 0.65, 5.45], [4.29, 7.56, 7.08], [5.42, 5.62, 2.49], [7.9, 3.93, 8.8], [0.14, 1.81, 1.06], [1.48, 1.88, 6.05], [3.63, 6.13, 9.2], [6.98, 5.97, 7.99], [1.53, 7.77, 8.3], [3.29, 0.23, 5.05], [11.21, 9.0, 4.18], [0.29, 1.97, 3.72], [2.63, 10.19, 9.13], [4.04, 2.46, 5.76], [1.1, 8.22, 1.97], [6.99, 1.32, 10.68], [2.6, 3.23, 7.9], [3.27, 6.78, 1.38], [8.19, 8.13, 0.33], [6.56, 3.85, 6.47], [0.95, 5.55, 1.73], [7.49, 0.39, 3.32], [11.14, 3.9, 5.81], [11.28, 7.05, 6.1], [4.43, 9.27, 5.23], [2.15, 5.66, 6.3], [4.61, 1.81, 0.65], [10.08, 8.59, 9.95], [0.5, 10.91, 2.45], [4.14, 5.12, 4.66], [5.79, 7.65, 1.09], [9.66, 5.53, 7.58], [8.66, 9.29, 7.85], [3.46, 0.85, 7.76], [11.07, 10.29, 8.29], [8.06, 2.18, 5.11], [4.75, 1.32, 3.26], [7.84, 6.7, 2.58], [8.27, 4.82, 4.5], [4.98, 5.34, 11.26], [9.66, 4.81, 2.19], [5.2, 4.06, 8.88], [0.71, 2.54, 9.8], [1.86, 3.94, 4.32], [8.91, 11.0, 9.75], [2.01, 9.7, 6.32], [2.86, 3.98, 10.3], [7.42, 9.3, 2.47], [10.12, 6.63, 3.85], [8.77, 6.25, 9.96], [2.13, 6.56, 3.79], [6.0, 11.0, 1.11], [2.41, 1.4, 2.15], [4.78, 0.1, 10.01]], "Si": [[5.12, 8.89, 6.65], [0.8, 2.89, 4.97], [4.56, 1.2, 4.85], [0.82, 1.19, 2.38], [2.55, 5.33, 4.75], [4.2, 4.83, 9.94], [7.29, 7.9, 1.65], [6.52, 4.37, 8.0], [1.86, 6.8, 2.19], [9.68, 9.82, 8.97], [5.59, 0.73, 11.26], [3.0, 9.98, 5.07], [8.91, 5.72, 3.3], [10.45, 7.78, 4.93], [10.99, 2.6, 11.06], [1.7, 3.68, 9.17], [3.89, 2.02, 2.08], [8.15, 9.34, 6.33], [10.79, 5.31, 1.13], [2.89, 2.06, 6.85], [9.38, 7.45, 10.84], [3.98, 10.97, 8.69], [4.82, 6.36, 1.19], [0.92, 9.45, 3.03], [7.31, 3.62, 5.04], [7.47, 0.68, 4.9], [8.44, 5.49, 8.61], [8.52, 0.76, 10.87], [7.37, 10.84, 1.98], [4.9, 4.43, 3.41]], "Ti": [[11.32, 5.37, 6.92], [1.38, 9.54, 8.01], [2.86, 6.72, 7.72]]}}, "density": {"method": "The volume that VASP's r²SCAN+rVV10 gave after the learned potential's quench.", "known_error": "It was 4% from the measured density (root mean square) in 45 oxide glasses and dense films.", "g_per_cm3": 2.34}, "thermal_conductivity": {"method": "Calculated by the harmonic theory of Allen and Feldman, in r²SCAN+rVV10 without spin, by our plane-wave PAW DFT code. That relaxed the cell's atoms again at its volume, to 0.003 eV/Å, and found its force constants by perturbation theory, at 500 eV and Γ. They were interpolated to 4×4×4 wavevectors, with the long-ranged forces of the Born charges. A mode's diffusivity sums its couplings to the others by the heat flux, and we gave that sum's delta function a Gaussian's standard deviation of 1.5 meV, which is four spacings of the lower half of the modes. The modes have Bose–Einstein statistics, and the structure is frozen at every temperature. Anharmonicity, the long free paths of sound waves, any electrons' heat and a film's interfaces are left out.", "known_error": "It usually reads low, and it failed its check on films. For about 55 bulk oxide glasses at room temperature, it gave a median 0.8 of the measured value, and 0.65 to 1.1 for eight in ten. About a quarter of those were measured as diffusivities, which we multiplied by our own heat capacities. For 19 oxide and nitride films the median was 0.8 too, but that range was 0.5 to 1.6, and it predicted the changes between one laboratory's films no better than assuming none. In–Zn and In–Ga–Zn oxides read 0.45 to 0.75, and no oxide of Hf or Zr could be checked. Other temperatures are nearly unchecked, and the cold values can be much lower still, as Si₃N₄'s was at 100 K.", "at_300_k_w_per_m_k": 1.0, "along_x_y_and_z_at_300_k_w_per_m_k": [1.06, 0.922, 1.02], "by_temperature_w_per_m_k": {"100 K": 0.51, "150 K": 0.703, "200 K": 0.835, "250 K": 0.929, "300 K": 1.0, "400 K": 1.1, "500 K": 1.16, "600 K": 1.2}}, "dielectric_response": {"method": "Perturbation theory in r²SCAN+rVV10 by our DFT code, on a shifted 2×2×2 mesh, with the ions' part from the harmonic modes at Γ. One soft mode can dominate that part in a cell.", "known_error": "These weren't themselves checked against measurements. In 356 oxide cells both constants were a median 2% above those of a method in VASP, whose static constant erred by about 25% against measured oxides. That one was 1.6 to 1.8 times too high for five of nine films with much La or Zr, and only 0.4 to 0.6 of the four highest measured constants, those of Nb₂O₅, SrTa₂O₆, LaLuO₃ and a bismuth borate.", "electronic_dielectric_constant": 2.31, "static_dielectric_constant": 4.3, "mean_born_charges_e": {"O": -1.68, "Si": 3.33, "Ti": 3.69}}, "run_times": ["r²SCAN+rVV10 relaxation, perturbation theory with a field and Allen–Feldman sums in our DFT code (99 atoms): 526 s on 16 vCPUs (AMD EPYC)."]}